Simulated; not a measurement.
{"formula": "Co5Ru", "space_group": "Amm2", "property": "magnetic ground state among collinear orders", "method": {"name": "r²SCAN", "program": "dft", "known_error": "On metals of V to Ni other than oxides and halides in our tests, it told rightly whether a magnet has a net moment or is an antiferromagnet in 82 of 96, made strong magnets' net moments 14% too large on average, and gave moments to 13 of 22 that have no magnetic order. Its competing phases and elements may have used any of our builds. Put on one zero, their energies agreed within 0.13 meV per atom in nine of ten, but about one magnetic run in fifty ended in another state."}, "notes": ["The moments are spins alone, and a site's is that within a sphere whose radius is about 0.4 of its atom's shortest bond.", "A label such as Co1 counts that element's sites, in the structure's order.", "Moments that are too large can reverse the polarisation's sign, as they do in iron.", "r²SCAN puts the magnetic metals Cr, Fe and Co too low in energy beside many of their compounds, so one that has been made can seem unstable, most of all where that element is among its competing phases.", "In our tests r²SCAN made most magnetic metals' net moments too large, a few by over half. A weak moment can be several times too large, and even a large one may not be real."], "caution": "Some of these results are doubtful; see the notes after them.", "values": {"magnetic_order": "ferromagnetic", "kind_of_order_is_decided_in_this_method": true, "net_moment_μB_per_formula_unit": 9.38, "magnetisation_T": 1.62, "site_moments_μB": {"Co1": 1.8, "Co2": 1.98, "Co3": 1.99, "Co4": 1.9, "Co5": 1.89, "Ru": 0.5}, "spin_polarisation_at_fermi_level_percent": -48, "list_of_orders": [{"order": "parallel spins", "energy_meV_per_magnetic_atom": 0}, {"order": "spins opposed in none of the Co4–Co5 pairs at 2.41 Å, none of the Co1–Co3 pairs at 2.46 Å, none of the Co3–Co4 pairs at 2.48 Å, none of the Co2–Co3 pairs at 2.49 Å and all of the Co1–Co2 pairs at 2.60 Å", "energy_meV_per_magnetic_atom": 27}, {"order": "spins opposed in none of the Co4–Co5 pairs at 2.41 Å, all of the Co1–Co3 pairs at 2.46 Å, none of the Co3–Co4 pairs at 2.48 Å, none of the Co2–Co3 pairs at 2.49 Å and none of the Co1–Co2 pairs at 2.60 Å", "energy_meV_per_magnetic_atom": 79}, {"order": "spins opposed in all of the Co4–Co5 pairs at 2.41 Å, none of the Co1–Co3 pairs at 2.46 Å, none of the Co3–Co4 pairs at 2.48 Å, all of the Co2–Co3 pairs at 2.49 Å and none of the Co1–Co2 pairs at 2.60 Å", "energy_meV_per_magnetic_atom": 134}]}, "structure": {"cell": {"a": 4.102, "b": 2.52, "c": 13.073}, "sites": [["Co", "2a", 0, 0, 0], ["Co", "2a", 0, 0, 0.3261], ["Co", "2a", 0, 0, 0.6616], ["Co", "2b", 0.5, 0, 0.1156], ["Co", "2b", 0.5, 0, 0.7723], ["Ru", "2b", 0.5, 0, 0.4436]], "relaxed_in": "r²SCAN", "starting_structure": "a calculated one from the Alexandria database"}, "ground_state": {"method": "r²SCAN", "program": "dft", "energy_above_hull_meV_per_atom": 125}, "notes_on_the_results": {"notes": ["By their coarse meshes of k-points, the list's energies can be several meV off.", "The polarisation is averaged over about 0.1 eV, and is negative since it favours the minority spin.", "This is the lowest state found from 42 collinear starts. The list's distances and energies, per Co, are from rougher runs with fewer k-points, on the structure relaxed from parallel spins. With the two compared states relaxed and with the full k-points, the best other state lies 14.3 meV per Co higher. The list leaves out further states, from +92 up.", "The best other state, which lay at +27 meV per Co in the rougher runs, has relaxed into a structure that differs from the ground state's by a strain of up to 1.8% and shifts of up to 0.07 Å. A start with parallel spins that is relaxed from there reaches no clearly lower form."]}}